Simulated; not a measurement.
{"formula": "Sr2LaRuO6", "space_group": "P2_1/c", "property": "Mössbauer parameters", "of": {"nucleus": "99Ru"}, "method": {"name": "r²SCAN", "program": "dft", "known_error": "In our tests its isomer shifts missed 11 measured ones by 0.06 mm/s on average, of a range of 1.9."}, "notes": ["The parameters are for atoms at rest. Velocities are for the γ ray of 89.4 keV. The coupling is eQVzz, for the excited level's tabulated quadrupole moment Q of +231 mb (Stone, IAEA, INDC(NDS)-0833, 2021).", "The hyperfine field rests on the calculated magnetic order, leaves out its orbital and dipolar parts, which can be as large, and isn't given as a value. In our tests on two oxides, with parallel spins, it was 0.9 and 2.9 times the measured one.", "The isomer shift is against Ru metal, from the density at the nucleus by a straight line that is fitted to the measured shifts of 11 sites. Four of those are complex ions, which we calculated in salts of our own choice. We haven't compared this nucleus's calculated couplings with measured ones.", "The gradients are those of the magnetic state, whose order, uneven filling of the orbitals or slight distortion can give a site a gradient or an asymmetry that the structure's symmetry forbids.", "The gradient at Ru depends on how its open d shell is filled, which spin–orbit coupling, left out here, can change. In our tests on four salts of Fe with nearly degenerate d orbitals, the splittings were mostly 1.6 to 3 times too large.", "The remaining notes are on the crystal's structure and ground state.", "r²SCAN can choose the wrong magnetic order, or give one to a crystal that really has none."], "caution": "The crystal's structure or ground state is in some doubt; see the notes after the results.", "structure": {"cell": {"a": 5.857, "b": 5.997, "c": 10.134, "beta": 124.49}, "sites": [["Sr", "4e", 0.2641, 0.0468, 0.7502], ["La", "2a", 0, 0, 0], ["Ru", "2d", 0.5, 0, 0.5], ["O", "4e", 0.1832, 0.0331, 0.2761], ["O", "4e", 0.2784, 0.6858, 0.0466], ["O", "4e", 0.3742, 0.2314, 0.054]], "relaxed_in": "r²SCAN", "starting_structure": "a calculated one from the Alexandria database"}, "values": {"sites": {"Ru": {"isomer_shift_mm_per_s": 0.06, "quadrupole_coupling_mm_per_s": 0.08, "Vzz_1e21_V_per_m2": 1.01, "asymmetry": 0.68, "Vzz_axis": "towards a neighbouring O", "contact_hyperfine_field_T": null}}}, "ground_state": {"method": "r²SCAN", "program": "dft", "energy_above_hull_meV_per_atom": 25, "magnetic_order": "antiferromagnetic"}, "notes_on_the_results": {"notes": ["At Ru the calculation gives a contact hyperfine field of size 50.4 T.", "By Löwdin's projections, Ru's d orbitals hold 5.92 electrons, and dxy + dx²−y² − (dxz + dyz)/2 − dz² is 0.00, with z along the axis of Vzz. These counts move charge from anions to cations, so they compare only between sites with like neighbours, and to about 0.03 electron. A positive imbalance makes Vzz more positive, but uneven p orbitals, which aren't counted, often outweigh it.", "The remaining notes are on the crystal's structure and ground state.", "Without a U, the gap in r²SCAN of a compound with moments on an open d shell can be several times too narrow.", "The ground state leaves out spin–orbit coupling, which is strong on Ru, and can change or remove the moments, and with them the order and any gap."]}, "run_times": {"this_property": ["r²SCAN single point with electric field gradients (20 atoms, 140 k-points, spin-polarised): 36 s on 16 vCPUs (AMD EPYC).", "r²SCAN single point (20 atoms, 140 k-points, spin-polarised): 46 s on 16 vCPUs (AMD EPYC).", "Together these used 22 vCPU-minutes."]}}